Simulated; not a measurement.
{"formula": "Ag4TeS5", "space_group": "I4/m", "property": "surface energy and work function", "of": {"face": "(1 0 1)", "terminations": ["S, with Ag at 0.46 Å, S at 0.93 Å and Ag at 1.33 Å beneath it as cut", "Ag, with S at 0.47 Å, Ag at 0.88 Å, S at 1.42 Å and Te at 1.79 Å beneath it as cut"]}, "method": {"name": "r²SCAN on a slab", "program": "dft", "known_error": "In our r²SCAN tests, work functions were 0.2 eV too low on average and up to 0.7 (37 faces of 16 crystals), and five elements' mean surface energies within 21% of measurement; compounds' are untested."}, "notes": ["The surface stress is rough: in our test on one face of a metal, it went from 0.8 to 1.9 N/m with the mesh and the thickness.", "The cut breaks 18.5 Ag–S (2.64 to 2.84 Å) and 2.3 Te–S (2.64 Å) bonds per nm², for the two new faces together.", "The slab's two sides differ, so its energy and stress are their means, and any pair of numbers is in the order of the terminations.", "The slab is bare and stoichiometric. A learned potential (PET-OMat) chose its cut and starting positions, from which r²SCAN relaxed it, with its middle held. A reconstruction may have been missed, and no other thickness was tried.", "The values leave out spin–orbit coupling."], "caution": "Some of these results are doubtful; see the notes after them.", "values": {"mean_surface_energy_J_per_m2": 0.37, "work_function_eV": [5.38, 5.23], "mean_tensile_surface_stress_averaged_over_directions_N_per_m": 0.1, "outer_atoms_move_out_from_slab_middle_A": [{"S": -0.2}, {"Ag": -0.7}]}, "structure": {"cell": {"a": 8.588, "c": 5.276}, "sites": [["Ag", "8h", 0.2035, 0.3986, 0], ["Te", "2a", 0, 0, 0], ["S", "2b", 0, 0, 0.5], ["S", "8h", 0.0832, 0.7061, 0]], "relaxed_in": "r²SCAN", "starting_structure": "a calculated one from the Alexandria database", "slab": {"atoms": 30, "thickness_A": 13.5, "surface_cell": {"a": 6.62, "b": 6.62, "gamma": 80.9}}}, "ground_state": {"method": "r²SCAN", "program": "dft", "energy_above_hull_meV_per_atom": 56, "magnetic_order": "none"}, "notes_on_the_results": {"notes": ["Relaxing forms new Ag–Ag bonds of 2.82 Å.", "It moves S atoms by up to 1.3 Å, so the values are of a face that has rearranged, and may no longer end as it was cut.", "The atoms of so soft a crystal can stay where the learned potential left them, with forces under the limit, so the outer atoms' moves are unsure.", "Another cut of this face gives 0.38 J/m²."]}, "run_times": {"this_property": ["The learned potential PET-OMat, first guess at the structure, which DFT may not use (10 atoms): 10 s on 4 vCPUs (AMD EPYC).", "The learned potential PET-OMat, screening and relaxations of candidate slabs, 3 runs (at most 112 atoms): from 1.9 min (1 face) to 8.6 min (14 faces) on 16 vCPUs (Intel Xeon), summing to 13 min.", "r²SCAN relaxation in a fixed cell, 4 runs (cell with vacuum): from 40 s (30 atoms, 49 k-points, 6 steps) to 1.9 min (60 atoms, 20 k-points, 6 steps) on 16 vCPUs (AMD EPYC), summing to 5.1 min.", "r²SCAN single point, 8 runs: from 14 s (10 atoms, 11×11×11 k-mesh) to 2.3 min (60 atoms, 42 k-points, cell with vacuum) on 16 vCPUs (AMD EPYC), summing to 8.4 min.", "Together these used 7.0 vCPU-hours.", "These runs were for 4 cuts of its faces together."]}}